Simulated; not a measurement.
{"formula": "ZrV3O9", "space_group": "Cc", "property": "surface energy and band edges", "of": {"face": "(1 0 -1)", "terminations": ["O, with VO at 1.22 Å beneath it as cut", "O, with O at 0.73 Å beneath it as cut"]}, "method": {"name": "r²SCAN+U (U = 1 eV on V) on a slab", "program": "dft"}, "notes": ["The cut isn't flat, but goes round some atoms.", "The cut breaks 4.7 Zr–O (2.07 to 2.11 Å) and 2.3 V–O (1.84 Å) bonds per nm², for the two new faces together.", "The slab's two sides differ, so its energy and stress are their means, and any pair of numbers is in the order of the terminations.", "With a U, the d or f electrons at a face may have several states, and no other was sought.", "The slab is bare and stoichiometric. A learned potential (PET-OMat) chose its cut.", "The remaining notes are on the crystal's structure and ground state.", "r²SCAN+U can choose the wrong magnetic order, or give one to a crystal that really has none.", "A U can give moments to a compound with one d electron that really has none, as it does the metal SrVO₃, and VO₂, whose ions really pair."], "caution": "Some of these results are doubtful; see the notes after them.", "values": {"mean_surface_energy_J_per_m2": null, "ionisation_energy_eV": null, "electron_affinity_eV": null}, "structure": {"cell": {"a": 14.614, "b": 7.177, "c": 10.494, "beta": 126.59}, "sites": [["Zr", "4a", 0, 0.2435, 0], ["V", "4a", 0.129, 0.4064, 0.8186], ["V", "4a", 0.2542, 0.0427, 0.7554], ["V", "4a", 0.3637, 0.3983, 0.6741], ["O", "4a", 0.0266, 0.3528, 0.8423], ["O", "4a", 0.0914, 0.4563, 0.1613], ["O", "4a", 0.145, 0.0805, 0.1013], ["O", "4a", 0.2009, 0.1934, 0.822], ["O", "4a", 0.2461, 0.4896, 0.5034], ["O", "4a", 0.3241, 0.1718, 0.6957], ["O", "4a", 0.3489, 0.1059, 0.3998], ["O", "4a", 0.4028, 0.4698, 0.3316], ["O", "4a", 0.4698, 0.3779, 0.655]], "relaxed_in": "r²SCAN+U (U = 1 eV on V)", "starting_structure": "a calculated one from the Alexandria database", "slab": {"atoms": 78, "thickness_A": 15.6, "surface_cell": {"a": 7.18, "b": 11.87, "gamma": 90.0}}}, "ground_state": {"method": "r²SCAN+U", "program": "dft", "energy_above_hull_meV_per_atom": 50, "magnetic_order": "ferromagnetic", "kind_of_order_is_decided_in_this_method": false}, "notes_on_the_results": {"notes": ["Those differ slightly, which adds to the error of any difference between the runs, and can by itself fail a check.", "As cut, the slab seems to have an electric field inside, from a polar cut or from charge that passes between its sides, and it wasn't relaxed. Another termination of this face needn't have one. Such a field tilts a slab's levels, and makes its energy depend on its thickness. So its figures are unreliable, and none is given as a value.", "The remaining notes are on the crystal's structure and ground state.", "The magnetic order is undecided, since the lowest states are too close to rank with confidence."], "on_the_method": {"known_error": "None applies, since it gives no value."}}, "run_times": {"this_property": ["The learned potential PET-OMat, first guess at the structure, which DFT may not use (26 atoms): 19 s on 4 vCPUs (AMD EPYC).", "The learned potential PET-OMat, screening and relaxations of candidate slabs, 5 runs: from 90 s (at most 96 atoms, 1 face) to 6.9 min (at most 96 atoms, 12 faces) on 16 vCPUs, summing to 17 min.", "r²SCAN+U single point, 2 runs (130 atoms, spin-polarised, cell with vacuum): 12 min (12 k-points) and 30 min (35 k-points) on 32 vCPUs (AMD EPYC).", "r²SCAN+U single point, 18 runs (spin-polarised): from 29 s (52 atoms, 4 k-points, cell with vacuum) to 19 min (78 atoms, 42 k-points, cell with vacuum) on 16 vCPUs (AMD EPYC), summing to 1.7 h.", "r²SCAN+U relaxation in a fixed cell, 8 runs (spin-polarised): from 2.5 min (26 atoms, 96 k-points, 8 steps) to 8.3 min (52 atoms, 9 k-points, cell with vacuum, 18 steps) on 16 vCPUs (AMD EPYC), summing to 41 min.", "r²SCAN+U single point with band energies, 2 runs (spin-polarised): 23 s (26 atoms, 45 k-points, bands at 1 k-point) and 5.0 min (78 atoms, 16 k-points, bands at 17 k-points, cell with vacuum) on 16 vCPUs (AMD EPYC).", "r²SCAN+U single point with band energies (26 atoms, 18 k-points, bands at 1 k-point, spin-polarised): 32 s on 4 vCPUs (AMD EPYC).", "HSE06 single point with band energies (26 atoms, 18 k-points, bands at 2 k-points, spin-polarised): 75 s on 16 vCPUs (AMD EPYC).", "HSE06 single point (52 atoms, 4 k-points, spin-polarised, cell with vacuum): 77 min on 16 vCPUs (AMD EPYC).", "r²SCAN+U single point (78 atoms, 12 k-points, spin-polarised, cell with vacuum): 34 min on 16 vCPUs (AMD EPYC).", "Together these used 97 vCPU-hours.", "These runs were for 5 cuts of its faces together."]}}